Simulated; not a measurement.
{"formula": "Sb2TeS2", "space_group": "R3m", "property": "band gap under pressure", "method": {"name": "r²SCAN+rVV10, from cells of slightly less and more volume with the shape and atoms relaxed, at 0 K", "program": "dft", "known_error": "In our tests of r²SCAN on nine mostly stiff crystals without moments, the gap's dE/d ln V was on average 1.0 eV from the measured one and its dE/dP 7 meV per GPa, though a soft crystal's error per GPa can be many times that."}, "notes": ["Its molecules, chains or layers are only weakly bound to one another, so the modulus, and any slope per GPa, is rough.", "The slopes leave out spin–orbit coupling, which can change them.", "The remaining notes are on the crystal's structure and ground state.", "Without spin–orbit coupling, a narrow gap in r²SCAN+rVV10 of a compound of Sb, Te, Hg or Tl can be too wide as well as too narrow.", "With spin–orbit coupling a gap in r²SCAN+rVV10 is usually too narrow, so it needn't be nearer the real one than the gap without."], "structure": {"cell": {"a": 4.026, "c": 28.719}, "sites": [["Sb", "3a", 0, 0, 0], ["Sb", "3a", 0, 0, 0.2121], ["Te", "3a", 0, 0, 0.3958], ["S", "3a", 0, 0, 0.6048], ["S", "3a", 0, 0, 0.8312]], "relaxed_in": "r²SCAN+rVV10", "starting_structure": "a calculated one from the Alexandria database"}, "values": {"gap_slope_with_pressure_meV_per_GPa": -96.0, "gap_slope_with_log_volume_eV": 3.15, "least_direct_gap_slope_with_log_volume_eV": 3.2, "hydrostatic_bulk_modulus_GPa": 32.8}, "ground_state": {"method": "r²SCAN+rVV10", "program": "dft", "energy_above_hull_meV_per_atom": 44, "band_gap_eV": 0.8, "band_gap_with_spin_orbit_eV": 0.49, "magnetic_order": "none"}, "notes_on_the_results": {"notes": ["With 2% less and more volume (steps of 0.02 in ln V), and the shape and atoms relaxed, the pressure changes by +0.73 and −0.58 GPa, which is a bulk modulus of 32.8 GPa. Each 1% of volume changes a by 0.15% and c by 0.70%.", "The r²SCAN+rVV10 gap changes by −69 meV when squeezed and by +57 meV when stretched, so dE/d ln V is 3.15 eV and dE/dP is −96.0 meV per GPa.", "The least direct gap changes by −67 meV when squeezed and by +61 meV when stretched, so its dE/d ln V is 3.20 eV and its dE/dP is −97.6 meV per GPa."]}, "run_times": {"this_property": ["r²SCAN+rVV10 relaxation in a fixed cell, 5 runs (5 atoms, 392 k-points): from 6 s (1 step) to 11 s (5 steps) on 16 vCPUs (AMD EPYC), summing to 44 s.", "r²SCAN+rVV10 single point with band energies, 3 runs (5 atoms): from 8 s (200 k-points, bands at 45 k-points) to 10 s (200 k-points, bands at 44 k-points) on 4 vCPUs (AMD EPYC), summing to 28 s.", "Together these used 14 vCPU-minutes."]}}